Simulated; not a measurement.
{"formula": "Cu2CdGeSe2S2", "space_group": "C2", "property": "surface energy and band edges", "of": {"face": "(1 0 1)", "termination": "CuS, with CdGeSe2 at 0.12 Å beneath it as cut"}, "method": {"name": "r²SCAN on a slab, with HSE06 for the band edges that are marked so", "program": "dft", "known_error": "In our tests on ten faces, ionisation energies were on average 0.4 eV off in HSE06 and 0.8 in r²SCAN, and up to 1.1 and 1.7 too low (MgO), and seven faces' affinities 0.3 and 0.4 eV off on average, and up to 0.9 and 1.2; the surface energy is untested."}, "notes": ["The cut breaks 2.3 Cd–S (2.56 Å), 2.3 Cu–S (2.27 Å), 2.3 Cu–Se (2.44 Å) and 2.3 Ge–Se (2.39 Å) bonds per nm², for the two new faces together.", "The slab is bare and stoichiometric. A learned potential (PET-OMat) chose its cut and starting positions, from which r²SCAN relaxed it, with its middle held. A reconstruction may have been missed.", "The remaining notes are on the crystal's structure and ground state.", "r²SCAN puts Cu's and Ag's filled d levels too high, so such a compound's gap is typically 0.6 to 1.1 eV too narrow, and can close."], "structure": {"cell": {"a": 12.092, "b": 5.626, "c": 5.64, "beta": 117.02}, "sites": [["Cu", "4c", 0.2505, 0, 0.2798], ["Cd", "2a", 0, 0.4955, 0], ["Ge", "2b", 0, 0.015, 0.5], ["Se", "4c", 0.1381, 0.7775, 0.8663], ["S", "4c", 0.1313, 0.2344, 0.4021]], "relaxed_in": "r²SCAN", "starting_structure": "a calculated one from the Open Quantum Materials Database", "slab": {"atoms": 72, "thickness_A": 17.6, "surface_cell": {"a": 5.63, "b": 15.49, "gamma": 90.0}}}, "values": {"surface_energy_J_per_m2": 0.47, "ionisation_energy_eV": 5.25, "electron_affinity_eV": 4.8, "ionisation_energy_hse06_eV": 5.81, "electron_affinity_hse06_eV": 4.61, "gap_at_face_eV": 0.44, "tensile_surface_stress_averaged_over_directions_N_per_m": 0.2, "outer_atoms_move_out_from_slab_middle_A": {"Cu": -0.56, "S": 0.04}}, "ground_state": {"method": "r²SCAN", "program": "dft", "energy_above_hull_meV_per_atom": 12, "magnetic_order": "none"}, "run_times": {"this_property": ["The learned potential PET-OMat, first guess at the structure, which DFT may not use (8 atoms): 8 s on 4 vCPUs (Intel Xeon).", "The learned potential PET-OMat, screening and relaxations of candidate slabs, 4 runs (at most 128 atoms): from 52 s (1 face) to 6.2 min (15 faces) on 16 vCPUs, summing to 9.7 min.", "r²SCAN relaxation in a fixed cell, 8 runs (cell with vacuum): from 40 s (24 atoms, 16 k-points, 5 steps) to 3.7 min (64 atoms, 12 k-points, 6 steps) on 16 vCPUs (AMD EPYC), summing to 17 min.", "r²SCAN single point, 21 runs: from 20 s (16 atoms, 105 k-points) to 5.2 min (64 atoms, 54 k-points, cell with vacuum) on 16 vCPUs (AMD EPYC), summing to 33 min.", "r²SCAN single point, 4 runs: from 23 s (8 atoms, 175 k-points) to 34 s (8 atoms, 180 k-points) on 4 vCPUs (AMD EPYC), summing to 2.0 min.", "r²SCAN single point with band energies, 4 runs (cell with vacuum): from 73 s (32 atoms, 25 k-points, bands at 28 k-points) to 4.0 min (72 atoms, 10 k-points, bands at 18 k-points) on 16 vCPUs (AMD EPYC), summing to 12 min.", "r²SCAN single point with band energies (8 atoms, 5×5×5 k-mesh, bands at 1 k-point): 14 s on 4 vCPUs (AMD EPYC).", "HSE06 single point with band energies (8 atoms, 5×5×5 k-mesh, bands at 2 k-points): 43 s on 16 vCPUs (Intel Xeon 6975P-C).", "HSE06 single point, 2 runs (cell with vacuum): 5.0 min (24 atoms, 9 k-points) and 2.3 h (48 atoms, 6 k-points) on 16 vCPUs (AMD EPYC).", "HSE06 single point, 2 runs (48 atoms, 6 k-points, cell with vacuum): 31 to 36 min each on 32 vCPUs (AMD EPYC).", "Together these used 93 vCPU-hours.", "These runs were for 6 cuts of its faces together."]}}